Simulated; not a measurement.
{"formula": "HfTi2Co4As4", "space_group": "Pm", "property": "orbital make-up of the electronic states", "method": {"name": "r²SCAN, with Löwdin's projections of the states", "program": "our DFT code", "known_error": "In our tests on 61 crystals, our DFT code and VASP agreed within 0.05 eV on a centre and 1 point on a share nine times in ten, but another choice of orbitals often changes a share by 10 to 60% of itself, and typically moves a centre by 0.1 eV, or by 0.3 for an early metal's d and 0.7 for a metal's p."}, "notes": ["Our DFT code projects the states on free atoms' orbitals, made orthogonal by Löwdin's method, and our own script averages over energy, so counts and shares are approximate.", "A shell's centre is the mean energy of the middle 80% of its filled states, over all its element's atoms, and its marks are the means around their 10% and 90% points. Its count includes its share of the bonds, so a formally empty shell has one too.", "Energies are from the Fermi level, and states are counted down to −12 eV, or −17 for Hf 5d, Ti 3d, As 4s and As 4p. A shell may have gaps between its marks, so its centre is a mean and needn't be a level. Weight in a distant band can pull a mark far out, and the centre too.", "Densities of states are of both spins, and are converged to about 5%, except beside narrow peaks and in dips. Those at the Fermi level are averaged over about 0.1 eV, so beside a steep edge they take in its tail.", "The rest of the states lies in shells that aren't named, such as most elements' outer s, or in no orbital, as between the atoms. Most metals' empty p shells aren't projected on, so their neighbours' counts and shares take in part of that weight.", "These states are calculated without spin–orbit coupling, which would split Hf 5d.", "The remaining notes are on the crystal's structure and ground state.", "r²SCAN puts the magnetic metals Cr, Fe and Co too low in energy beside many of their compounds, so one that has been made can seem unstable, most of all where that element is among its competing phases.", "r²SCAN can give a metal moments that are too large, or that the real one lacks, and can choose the wrong order."], "caution": "The crystal's structure or ground state is in some doubt; see the notes after the results.", "values": {"filled_shells": {"Hf 5d": {"electrons_per_atom": 3.2, "centre_eV": -3.22, "lower_mark_eV": null, "upper_mark_eV": -0.8}, "Ti 3d": {"electrons_per_atom": 3.0, "centre_eV": -2.22, "lower_mark_eV": -6.1, "upper_mark_eV": -0.4}, "Co 3d": {"electrons_per_atom": 7.9, "centre_eV": -2.06, "lower_mark_eV": -4.3, "upper_mark_eV": -0.7}, "As 4s": {"electrons_per_atom": 1.5, "centre_eV": -12.3, "lower_mark_eV": -13.2, "upper_mark_eV": -8.7}, "As 4p": {"electrons_per_atom": 3.8, "centre_eV": -4.54, "lower_mark_eV": -6.5, "upper_mark_eV": -1.8}}, "states_at_the_fermi_level_per_eV_per_atom": 0.41, "mean_states_per_eV_per_atom_in_ranges_from_the_fermi_level": {"−1.5 to 0 eV": 0.95, "−0.3 to 0 eV": 0.38, "0 to 0.3 eV": 0.68, "0 to 1.5 eV": 0.7}, "shares_at_the_fermi_level_percent": {"Co 3d": 52, "Ti 3d": 30, "As 4p": 8, "Hf 5d": 6, "As 4s": 1, "the rest": 4}, "states_at_the_fermi_level_per_eV_per_atom_of_its_element": {"Hf 5d": 0.26, "Ti 3d": 0.67, "Co 3d": 0.59, "As 4s": 0.009, "As 4p": 0.09}}, "structure": {"cell": {"a": 6.124, "b": 3.78, "c": 7.013, "beta": 90.71}, "sites": [["Hf", "1a", 0, 0, 0], ["Ti", "1b", 0.046, 0.5, 0.6189], ["Ti", "1b", 0.5341, 0.5, 0.4903], ["Co", "1a", 0.3601, 0, 0.7432], ["Co", "1a", 0.8701, 0, 0.3671], ["Co", "1b", 0.1435, 0.5, 0.2522], ["Co", "1b", 0.6766, 0.5, 0.8573], ["As", "1a", 0.2546, 0, 0.4141], ["As", "1a", 0.7459, 0, 0.6781], ["As", "1b", 0.309, 0.5, 0.9376], ["As", "1b", 0.7549, 0.5, 0.1861]], "relaxed_in": "r²SCAN", "starting_structure": "a calculated one from the Open Quantum Materials Database"}, "ground_state": {"method": "r²SCAN", "program": "our DFT code", "energy_above_hull_meV_per_atom": 110, "magnetic_order": "antiferromagnetic", "kind_of_order_is_decided_in_this_method": false}, "notes_on_the_results": {"notes": ["Part of Hf 5d lies far down, among the s bands, which pull its lower mark down to −8.8 eV, so that isn't given as a value.", "Within 1.5 eV of the Fermi level the density of states, per eV and atom and averaged over about 0.1 eV, is highest (1.38) at the lower end of that range. Within 1.5 eV of the Fermi level it is lowest (0.35) at −0.10 eV.", "The remaining notes are on the crystal's structure and ground state.", "The magnetic order is undecided, since the lowest states are too close to rank with confidence."]}, "run_times": {"this_property": ["Our DFT code, r²SCAN single point with density of states (22 atoms, 162 k-points, 935-point k-mesh for the density of states, spin-polarised): 11 min on 16 vCPUs (Intel Xeon)."]}}